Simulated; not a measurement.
{"formula": "KPdNpTe3", "space_group": "P2_1/m", "property": "electric field gradients and quadrupole couplings", "method": {"name": "r²SCAN+rVV10", "program": "our DFT code", "known_error": "In our tests on 74 crystals, none a known magnet or with a U, 83 quadrupole couplings lay typically 10% from the measured ones, but small ones can be far off, and in four salts with nearly degenerate d orbitals Fe's Mössbauer splittings were mostly 1.6 to 3 times too large."}, "notes": ["The gradients are for atoms at rest. Vzz is the tensor's principal value of largest size. A coupling is the size of eQVzz/h, for the isotope's tabulated quadrupole moment Q (Stone, IAEA, INDC(NDS)-0833, 2021). A site's number counts its element's sites in the structure's order.", "Spin–orbit coupling is left out, which can move the gradients at and beside Np and Te. In our tests it moved some heavy elements' by next to nothing, and Bi's in Bi₂Se₃ by over half.", "The gradient at Pd is what is left of large parts that cancel. In our repeats of gradients over 0.3 × 10²¹ V/m² that passed our other checks, our DFT code's and VASP's sizes differed by over a quarter at 3 of 36 sites of Pd and 12 of 55 of Pt.", "The gradients are those of the magnetic state, whose order, uneven filling of the orbitals or slight distortion can give a site a gradient or an asymmetry that the structure's symmetry forbids. Where it makes a site's atoms differ, the largest is given. An NQR line leaves out the hyperfine field of that order, which would split it.", "The remaining notes are on the crystal's structure and ground state.", "A partly filled 5f shell has several states in r²SCAN, and a calculation can end in one that is up to 0.1 eV per atom above the lowest, with another gap and another ranking of the magnetic orders. In our tests, r²SCAN's volumes for metals with moments on uranium, plutonium or americium ran from 6% too small to 15% too large.", "The ground state's moments on neptunium are the spins alone, without the orbital moments that spin–orbit coupling brings. The real moments on neptunium, and their order, may be quite different, and in many such metals they vanish.", "DFT can miss strong correlation in the 5f bands of neptunium, so the real states at the Fermi level may be quite different.", "r²SCAN+rVV10 can give a metal moments that are too large, or that the real one lacks, and can choose the wrong order."], "caution": "Some of these results are doubtful; see the notes after them.", "structure": {"cell": {"a": 9.473, "b": 4.391, "c": 10.115, "beta": 109.66}, "sites": [["K", "2e", 0.2063, 0.25, 0.2443], ["Pd", "2e", 0.09, 0.25, 0.5907], ["Np", "2e", 0.6865, 0.25, 0.1535], ["Te", "2e", 0.099, 0.25, 0.8671], ["Te", "2e", 0.5411, 0.25, 0.8294], ["Te", "2e", 0.7926, 0.25, 0.4762]], "relaxed_in": "r²SCAN+rVV10", "starting_structure": "a calculated one from the Alexandria database"}, "values": {"sites": {"K": {"Vzz_1e21_V_per_m2": 0.49, "asymmetry": 0.58, "Vzz_axis": "at 62° to its shortest bond (to Te)", "isotope": "39K", "quadrupole_coupling_size_MHz": 0.712, "highest_NQR_line_MHz": 0.376}, "Pd": {"Vzz_1e21_V_per_m2": 9.88, "asymmetry": 0.98, "isotope": "105Pd", "quadrupole_coupling_size_MHz": 158, "highest_NQR_line_MHz": 41.8}, "Np": {"Vzz_1e21_V_per_m2": null}, "Te1": {"Vzz_1e21_V_per_m2": 17.7, "asymmetry": 0.24}, "Te2": {"Vzz_1e21_V_per_m2": 4.65, "asymmetry": 0.85}, "Te3": {"Vzz_1e21_V_per_m2": -31.9, "asymmetry": 0.05}}}, "ground_state": {"method": "r²SCAN+rVV10", "program": "our DFT code", "energy_above_hull_meV_per_atom": 103, "magnetic_order": "antiferromagnetic"}, "notes_on_the_results": {"notes": ["In 10²¹ V/m², Vzz comes out as +5.61 (asymmetry 0.38) at Np. That isn't given as a value, since the f shell may be partly filled, and this calculation can't be relied on for which of its orbitals are filled.", "At Pd, Te1, Te2 and Te3, a coarser mesh of k-points may change the gradient by up to a quarter, or by 0.04 × 10²¹ V/m² where it is small.", "Where the asymmetry is near 1, Vzz's sign and axis say little."]}, "run_times": {"this_property": ["Our DFT code, r²SCAN+rVV10 single point with electric field gradients, with its SCF unconverged, 2 runs (24 atoms, spin-polarised): 13 min (120 k-points) and 22 min (264 k-points) on 16 vCPUs (Intel Xeon).", "Our DFT code, r²SCAN+rVV10 single point with electric field gradients, 2 runs (24 atoms, spin-polarised): 17 min (120 k-points) and 25 min (264 k-points) on 32 vCPUs (Intel Xeon).", "Together these used 32 vCPU-hours."]}}